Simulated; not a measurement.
{"formula": "RbBe4P3", "space_group": "P4/mmm", "property": "Bader charges", "method": {"name": "r²SCAN, with Bader's analysis of the density", "program": "our DFT code", "known_error": "In our tests on over 100 crystals, our DFT code's and VASP's mean charges of an element differed by 0.01 e in the median, and by about 0.3 e at most, in perchlorates, where our DFT code's match a calculation with all the electrons."}, "notes": ["Sites are numbered by element in the order of the structure's list, and are given only where an element's atoms differ by 0.05 e or more.", "A Bader charge is not an oxidation state: in a salt it's usually smaller, and in an alloy it also counts how the atoms share the space.", "Our own script averages the atoms' charges, and gives any maximum of the density on a bond between two like atoms of a non-metal or metalloid to those atoms.", "The remaining notes are on the crystal's structure and ground state.", "The gap in r²SCAN is typically 20 to 30% too narrow, by our tests."], "values": {"mean_charges_e": {"Rb": 0.79, "Be": 1.62, "P": -2.43}, "charges_of_unlike_sites_e": {"P1": -2.56, "P2": -2.36}, "mean_basin_volumes_Å3": {"Rb": 25.2, "Be": 2.2, "P": 32.1}}, "structure": {"cell": {"a": 3.652, "c": 9.781}, "sites": [["Rb", "1a", 0, 0, 0], ["Be", "4i", 0, 0.5, 0.3564], ["P", "1b", 0, 0, 0.5], ["P", "2h", 0.5, 0.5, 0.239]], "relaxed_in": "r²SCAN", "starting_structure": "a calculated one, made by putting other elements into a structure from the Materials Project or the Crystallography Open Database and relaxing it with the learned potential PET-OMat"}, "ground_state": {"method": "r²SCAN", "program": "our DFT code", "energy_above_hull_meV_per_atom": 0, "magnetic_order": "none"}, "run_times": {"this_property": ["Our DFT code, r²SCAN single point with Bader charges (8 atoms, 294 k-points): 14 s on 4 vCPUs (Intel Xeon)."]}}